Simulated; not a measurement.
{"formula": "Ba3SeS2", "space_group": "Immm", "property": "band gap", "method": {"name": "HSE06, without phonons or spin–orbit coupling, but for the values that name the coupling", "program": "dft", "known_error": "In our tests on 150 semiconductors to which it gave 1 to 4 eV, HSE06 missed the measured gap by 0.3 eV on average, and was up to about 1 eV too narrow in ionic ones."}, "notes": ["In our tests on 16 gaps under 4 eV, HSE06 with the coupling was 0.2 eV narrower than measured on average, and it can be 1 eV narrower in an ionic crystal.", "Coordinates of k are in the reciprocal axes of the conventional cell."], "structure": {"cell": {"a": 4.568, "b": 6.471, "c": 13.714}, "sites": [["Ba", "2a", 0, 0, 0], ["Ba", "4i", 0, 0, 0.328], ["Se", "2d", 0.5, 0, 0.5], ["S", "4j", 0.5, 0, 0.166]], "relaxed_in": "r²SCAN+rVV10", "starting_structure": "a calculated one from the Alexandria database"}, "values": {"band_gap_eV": 2.96, "gap_type": "indirect", "valence_top_at": "Γ", "conduction_bottom_at": "zone-boundary point k = (0.5, 0, 0.5)", "least_direct_gap_eV": 3.1, "least_direct_gap_at": "zone-boundary point k = (0.5, 0, 0.5)", "band_gap_with_spin_orbit_eV": 2.87}, "ground_state": {"method": "r²SCAN+rVV10", "program": "dft", "energy_above_hull_meV_per_atom": 6, "band_gap_eV": 2.39, "magnetic_order": "none"}, "notes_on_the_results": {"notes": ["The gap with spin–orbit coupling is HSE06's, less the 0.09 eV that the coupling takes from the gap in r²SCAN on this structure."]}, "run_times": {"this_property": ["HSE06 single point with band energies (6 atoms, 48 k-points, bands at 2 k-points): 14 s on 16 vCPUs (AMD EPYC).", "r²SCAN single point, 2 runs (6 atoms): 6 s (48 k-points) and 7 s (192 k-points) on 4 vCPUs (AMD EPYC).", "r²SCAN single point with band energies, 3 runs (6 atoms, 48 k-points): from 8 s (bands at 21 k-points) to 14 s (bands at 78 k-points) on 4 vCPUs (AMD EPYC), summing to 34 s.", "r²SCAN+SOC single point with band energies (6 atoms, 48 k-points, with a search for the band edges over many further k-points): 12 s on 16 vCPUs (AMD EPYC).", "Together these used 10 vCPU-minutes.", "Of these, the runs added for a study of the band edges with spin–orbit coupling (methods run: r²SCAN, r²SCAN+SOC) used 6.3 vCPU-minutes.", "A calculation may also rest on runs that weren't added for it."]}}